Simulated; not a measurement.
{"formula": "La6SiSe2S3", "space_group": "C2/m", "property": "band gap", "method": {"name": "HSE06, without phonons or spin–orbit coupling", "program": "dft", "known_error": "In our tests HSE06 closed several narrow gaps, of up to 0.3 eV, and an optical one of 0.75 eV. A zero can also be false where the real crystal has a lower symmetry."}, "notes": ["The calculation keeps the crystal's symmetry, so it could miss a gap that needs orbitals or charges to order, or atoms to pair."], "values": {"band_gap_eV": 0.0}, "structure": {"cell": {"a": 18.486, "b": 4.255, "c": 8.48, "beta": 102.97}, "sites": [["La", "4i", 0.1619, 0, 0.5907], ["La", "4i", 0.1652, 0, 0.0738], ["La", "4i", 0.4983, 0, 0.248], ["Si", "2a", 0, 0, 0], ["Se", "4i", 0.3309, 0, 0.6631], ["S", "2c", 0, 0, 0.5], ["S", "4i", 0.3324, 0, 0.1683]], "relaxed_in": "r²SCAN+rVV10", "starting_structure": "a calculated one from the Alexandria database"}, "ground_state": {"method": "r²SCAN+rVV10", "program": "dft", "energy_above_hull_meV_per_atom": 18, "band_gap_eV": 0.0, "magnetic_order": "none"}, "run_times": {"this_property": ["HSE06 single point with band energies (12 atoms, 64 k-points, bands at 14 k-points): 46 s on 16 vCPUs (AMD EPYC)."]}}